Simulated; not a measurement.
{"formula": "CaMg3Si4O12", "space_group": "C2", "property": "Seebeck coefficient against doping and temperature", "of": {"carriers": "holes"}, "method": {"name": "Boltzmann equation at a constant relaxation time, on HSE06's bands with spin–orbit coupling, as our own script fitted them to its levels and r²SCAN's", "program": "The DFT code and BoltzTraP2 26.3.1", "known_error": "In our only tests with gaps over 1 eV in r²SCAN, on three oxides and TiCoSb, whose gaps reach 2.2 eV, it fell short of all 14 measured coefficients, typically by a third."}, "notes": ["BoltzTraP2 interpolated the bands from 221 k-points that symmetry leaves distinct, and misses further points near the edges by about 2 meV.", "Each mass is that of one parabolic band with as many holes and the same conductivity or Seebeck coefficient.", "The values without an axis are for grains of all orientations side by side. In so low a symmetry the axes are the conductivity's principal ones, which are found anew at each doping and temperature.", "While one sign of carrier conducts, the coefficient depends on how the relaxation time changes with energy, and not on its length. The second set of values has scattering in proportion to the density of states, which in doped crystals missed measurements by more, nearly always falling short, and sometimes had the wrong sign.", "Doping only moves the Fermi level in the static crystal's bands, which is crude at 10²¹ per cm³. Phonon drag and polarons are left out, and whether the crystal can be so doped or so heated isn't calculated.", "The remaining notes are on the crystal's structure and ground state.", "The gap in r²SCAN is typically 20 to 30% too narrow, by our tests."], "caution": "Some of these results are doubtful; see the notes after them.", "values": {"net_doping_per_cm3": [1e+18, 1e+19, 1e+20, 1e+21], "seebeck_coefficient_microvolt_per_K": {"300 K": [753, 554, 356, 161], "600 K": [810, 611, 413, 215], "900 K": [842, 643, 445, 246]}, "seebeck_coefficient_with_scattering_by_density_of_states_microvolt_per_K": {"300 K": [718, 520, 323, 136], "600 K": [787, 589, 390, 194], "900 K": [826, 627, 429, 232]}, "seebeck_coefficient_by_axis_microvolt_per_K": {"best conducting": {"300 K": [752, 554, 356, 160], "600 K": [804, 605, 407, 208], "900 K": [830, 632, 434, 234]}, "second": {"300 K": [760, 562, 364, 171], "600 K": [830, 631, 433, 237], "900 K": [869, 671, 472, 275]}, "third": {"300 K": [737, 538, 341, 155], "600 K": [837, 639, 442, 251], "900 K": [892, 694, 496, 301]}}, "conductivity_over_relaxation_time_1e18_per_ohm_m_s": {"300 K": [0.0062, 0.062, 0.61, 5.7], "600 K": [0.0045, 0.045, 0.45, 4.2], "900 K": [0.0035, 0.035, 0.35, 3.3]}, "conductivity_over_relaxation_time_by_axis_1e18_per_ohm_m_s": {"best conducting": {"300 K": [0.015, 0.15, 1.5, 14], "600 K": [0.011, 0.11, 1.0, 9.8], "900 K": [0.0078, 0.078, 0.78, 7.3]}, "second": {"300 K": [0.0028, 0.028, 0.28, 2.6], "600 K": [0.0023, 0.023, 0.23, 2.2], "900 K": [0.002, 0.02, 0.2, 1.9]}, "third": {"300 K": [0.00088, 0.0088, 0.087, 0.74], "600 K": [0.00067, 0.0067, 0.066, 0.63], "900 K": [0.00062, 0.0062, 0.062, 0.61]}}, "fermi_level_below_the_valence_band_top_eV": {"300 K": [-0.17, -0.11, -0.05, 0.02], "600 K": [-0.39, -0.27, -0.15, -0.02], "900 K": [-0.63, -0.45, -0.27, -0.09]}, "conductivity_mass_in_electron_masses": {"300 K": [4.6, 4.6, 4.6, 5.0], "600 K": [6.3, 6.3, 6.3, 6.7], "900 K": [8.1, 8.1, 8.1, 8.6]}, "seebeck_mass_in_electron_masses": {"300 K": [7.5, 7.4, 7.4, 6.8], "600 K": [5.8, 5.8, 5.8, 5.5], "900 K": [4.9, 4.9, 4.9, 4.7]}, "highest_power_factor_over_relaxation_time_1e10_W_per_m_K2_s": {"300 K": 15, "600 K": 19, "900 K": 20}, "doping_at_that_power_factor_per_cm3": {"300 K": 8e+20, "600 K": 1e+21, "900 K": 1e+21}, "seebeck_coefficient_at_that_power_factor_microvolt_per_K": {"300 K": 180, "600 K": 215, "900 K": 246}, "gap_of_these_bands_eV": 6.72}, "structure": {"cell": {"a": 9.721, "b": 8.889, "c": 5.247, "beta": 107.2}, "sites": [["Ca", "2a", 0, 0.0005, 0], ["Mg", "2a", 0, 0.6086, 0], ["Mg", "2b", 0, 0.447, 0.5], ["Mg", "2b", 0, 0.7966, 0.5], ["Si", "4c", 0.2068, 0.2908, 1.0033], ["Si", "4c", 0.2103, 0.1064, 0.5109], ["O", "4c", 0.1157, 0.6105, 0.3944], ["O", "4c", 0.1199, 0.7896, 0.8969], ["O", "4c", 0.1231, 0.4432, 0.8887], ["O", "4c", 0.1388, 0.9467, 0.4226], ["O", "4c", 0.1476, 0.2179, 0.2443], ["O", "4c", 0.1495, 0.1699, 0.7521]], "relaxed_in": "r²SCAN", "starting_structure": "a calculated one from the Materials Project"}, "ground_state": {"method": "r²SCAN", "program": "dft", "energy_above_hull_meV_per_atom": 16, "magnetic_order": "none"}, "notes_on_the_results": {"notes": ["The bands are r²SCAN's, corrected by a fit to HSE06's own levels at 38 k-points. Near the edges the fit misses a point that is left out of it by about 2 meV, on average.", "The bands have a gap of 6.72 eV, against a gap of 5.67 eV in r²SCAN with spin–orbit coupling.", "Within 0.3 eV of their top, the valence bands have maxima at Γ (one valley), at the zone-boundary point k = (1, 0, 0) (one valley, 0.12 eV lower), at the zone-boundary point k = (0, 0, 0.5) (one valley, 0.21 eV lower) and at the zone-boundary point k = (0.5, 0.5, 0) (one valley, 0.23 eV lower). Here k is in the reciprocal axes of the conventional cell. Valleys with a barrier of under 15 meV between them count as one.", "The highest power factor is sought among the dopings of 10¹⁷ to 10²¹ per cm³ that give the coefficient the carriers' own sign, and leave the Fermi level within 0.5 eV of the gap. At 600 and 900 K it is still rising at one of those limits."]}, "run_times": {"this_property": ["r²SCAN+SOC single point with band energies, 5 runs (20 atoms, 45 k-points): from 13 s (bands at 8 k-points) to 53 s (bands at 79 k-points) on 16 vCPUs, summing to 3.2 min.", "Gaussian-process model of a hybrid's correction to the bands, 3 runs: 2 s each on 4 vCPUs, summing to 6 s.", "HSE06+SOC single point with band energies, 2 runs (20 atoms, 18 k-points, light settings): 1.8 min (bands at 18 k-points) and 2.9 min (bands at 12 k-points) on 16 vCPUs.", "BoltzTraP2, band interpolation and Boltzmann transport (20 atoms, 24 bands, 221 irreducible k-points): 9 s on 4 vCPUs (Intel Xeon).", "BoltzTraP2, band interpolation and search for valleys (20 atoms, 24 bands, 221 irreducible k-points): 4 s on 4 vCPUs (Intel Xeon).", "Together these used 2.1 vCPU-hours."]}}